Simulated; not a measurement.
{"material": "amorphous Ga₀.₈Hf₀.₂O₁.₆ on Ge", "family": "amorphous insulators on silicon, germanium and other cubic channels", "design": {"channel": "Ge", "host": "Ga", "guest": "Hf", "share": 0.2, "nitrogen": 0}, "what": "one periodic stack of amorphous Ga₀.₈Hf₀.₂O₁.₆ and Ge(001), with two interfaces", "formula": "Ga44Hf11Ge88O104", "method": "A stack is periodic, with two abrupt interfaces on Ge(001), and has no native oxide, interlayer, hydrogen or fixed charge. The insulator has just enough extra anions to take the electrons of the faces' cut bonds. The insulator was melted and quenched between the faces by the learned potential PET-MAD, with every mass set to 25 u, under restraints that keep the channel whole, its back bonds free of anions, the anions apart and the film unpolarised. Then r²SCAN relaxed it for up to about eight steps at one k-point, with the channel's inner planes held, and lined up the two sides by the potentials at their atoms. The insulator's edges are medians over 6 cells of the glass alone, which PET-MAD quenched and r²SCAN relaxed. They are from PBE0 with 1/ε∞ of exact exchange, in one snapshot of PET-MAD's zero-point and 300 K vibrations. The channel's edges are HSE06's at r²SCAN's lattice, with the valence edge raised as spin–orbit coupling raises r²SCAN's. The code is our DFT code, but for the channel's lattice and spin–orbit shift and the glass's ε∞, which are VASP's.", "check_against_measurements": {"summary": "This method failed its check, against internal photoemission from one group on 12 channels and photoemission from seven groups on silicon. Between channels, a change in the insulator's conduction edge over the channel's valence edge was 0.68 eV off (root mean square), where 0.5 was allowed and predicting no change gives 0.70. A change of insulator was 0.69 eV off for electrons, against 0.64, and 0.87 for holes, against 0.92. Without silica, both were about twice as far off as predicting no change. Against internal photoemission, the conduction edges of insulators other than silica lay 0.5 eV too low on silicon, on average, and 0.5 eV too high on germanium. Barriers for holes were 0.7 eV too high on average, and Al₂O₃'s and HfO₂'s on silicon 0.9 to 2.3 eV too high. Nine of the alloy channels weren't compared, SiGe among them. The channel's gap, which the barrier for electrons subtracts, is unchecked, as are the density, the permittivity and the bonds.", "properties": {}}, "caveats": ["The potential feels no long-range field, and it sets where the ions near the interface end up, and so the interface's dipole. Melting eight pairs again in r²SCAN moved their mean barriers by up to 0.7 eV, and the standard errors leave that out.", "A stack has a gap if r²SCAN gives it over 0.3 eV at its one k-point. The others are averaged in, and the mean is unsound if they are the majority.", "By our own rule, a cell is partly crystallised if its cations' strongest Bragg peak is over half a perfect crystal's. Glassy ones have 0.15 to 0.4 of it, and some lie between.", "The hybrid's gaps of these glasses can miss those of real films by about 2 eV either way. Silica's is 9.9 eV against a measured 8.9 (Afanas'ev and Stesmans, 2000)."], "this_stack": {"electron_barrier_ev": 0.69, "hole_barrier_ev": 3.767, "r2scan_gap_at_one_k_point_ev": 0.555}, "mean_of_all_stacks": {"electron_barrier_ev": 0.815, "hole_barrier_ev": 3.643, "percent_with_a_gap": 90.0}, "partly_crystallised": false, "strongest_bragg_peak_of_the_cations": 0.172, "mean_atom_of_the_channel_faces": {"bonds_to_insulator_anions": 2.125, "bonds_to_insulator_cations": 0.0, "bonds_along_the_face": 0.0, "share_with_under_four_bonds": 0.062}, "largest_force_left_ev_angstrom": 0.085, "quench_ps": 14.4, "structure_from_learned_potential": {"lattice_angstrom": [[11.361, 0.0, 0.0], [0.0, 11.361, 0.0], [0.0, 0.0, 32.095]], "sites_fractional": [["Ge", 0.0046, 0.039, 0.4378], ["Ge", 0.2248, 0.2783, 0.451], ["Ge", 0.9596, 0.4835, 0.4431], ["Ge", 0.2739, 0.7789, 0.4312], ["Ge", 0.4791, 0.9831, 0.4455], ["Ge", 0.7613, 0.2747, 0.4358], ["Ge", 0.4781, 0.4857, 0.4636], ["Ge", 0.7046, 0.7, 0.4584], ["Ge", 0.1113, 0.3852, 0.3983], ["Ge", 0.363, 0.1359, 0.4055], ["Ge", 0.1169, 0.8881, 0.3981], ["Ge", 0.3849, 0.6115, 0.4024], ["Ge", 0.6045, 0.3894, 0.4018], ["Ge", 0.8695, 0.1369, 0.3919], ["Ge", 0.6263, 0.8645, 0.4059], ["Ge", 0.8514, 0.6276, 0.4022], ["Ge", 0.0023, 0.2546, 0.3518], ["Ge", 0.2532, 0.0062, 0.3554], ["Ge", 0.9924, 0.7482, 0.3575], ["Ge", 0.2493, 0.5021, 0.3558], ["Ge", 0.4959, 0.2504, 0.3574], ["Ge", 0.7451, 0.9939, 0.3563], ["Ge", 0.5011, 0.7495, 0.3568], ["Ge", 0.7413, 0.4987, 0.3551], ["Ge", 0.125, 0.125, 0.3097], ["Ge", 0.375, 0.375, 0.3097], ["Ge", 0.125, 0.625, 0.3097], ["Ge", 0.375, 0.875, 0.3097], ["Ge", 0.625, 0.125, 0.3097], ["Ge", 0.875, 0.375, 0.3097], ["Ge", 0.625, 0.625, 0.3097], ["Ge", 0.875, 0.875, 0.3097], ["Ge", 0.0, 0.0, 0.2655], ["Ge", 0.25, 0.25, 0.2655], ["Ge", 0.0, 0.5, 0.2655], ["Ge", 0.25, 0.75, 0.2655], ["Ge", 0.5, 0.0, 0.2655], ["Ge", 0.75, 0.25, 0.2655], ["Ge", 0.5, 0.5, 0.2655], ["Ge", 0.75, 0.75, 0.2655], ["Ge", 0.125, 0.375, 0.2212], ["Ge", 0.375, 0.125, 0.2212], ["Ge", 0.125, 0.875, 0.2212], ["Ge", 0.375, 0.625, 0.2212], ["Ge", 0.625, 0.375, 0.2212], ["Ge", 0.875, 0.125, 0.2212], ["Ge", 0.625, 0.875, 0.2212], ["Ge", 0.875, 0.625, 0.2212], ["Ge", 0.0, 0.25, 0.177], ["Ge", 0.25, 0.0, 0.177], ["Ge", 0.0, 0.75, 0.177], ["Ge", 0.25, 0.5, 0.177], ["Ge", 0.5, 0.25, 0.177], ["Ge", 0.75, 0.0, 0.177], ["Ge", 0.5, 0.75, 0.177], ["Ge", 0.75, 0.5, 0.177], ["Ge", 0.125, 0.125, 0.1327], ["Ge", 0.375, 0.375, 0.1327], ["Ge", 0.125, 0.625, 0.1327], ["Ge", 0.375, 0.875, 0.1327], ["Ge", 0.625, 0.125, 0.1327], ["Ge", 0.875, 0.375, 0.1327], ["Ge", 0.625, 0.625, 0.1327], ["Ge", 0.875, 0.875, 0.1327], ["Ge", 0.0111, 0.9921, 0.0895], ["Ge", 0.2512, 0.2485, 0.0842], ["Ge", 0.012, 0.4926, 0.088], ["Ge", 0.2522, 0.7471, 0.0862], ["Ge", 0.505, 0.9928, 0.0863], ["Ge", 0.7555, 0.2457, 0.0898], ["Ge", 0.5056, 0.496, 0.0882], ["Ge", 0.7565, 0.7418, 0.0868], ["Ge", 0.1394, 0.383, 0.0363], ["Ge", 0.3768, 0.1154, 0.0408], ["Ge", 0.1479, 0.8928, 0.0421], ["Ge", 0.381, 0.6125, 0.0422], ["Ge", 0.641, 0.3775, 0.0461], ["Ge", 0.8955, 0.1282, 0.0489], ["Ge", 0.6333, 0.8642, 0.0408], ["Ge", 0.8991, 0.6253, 0.0454], ["Ge", 0.9909, 0.2648, 0.9987], ["Ge", 0.2938, 0.9897, 0.9807], ["Ge", 0.0332, 0.7497, 0.0021], ["Ge", 0.2928, 0.4794, 0.9856], ["Ge", 0.5369, 0.2251, 0.0063], ["Ge", 0.7708, 0.0056, 0.005], ["Ge", 0.4884, 0.7526, 0.9963], ["Ge", 0.7912, 0.4813, 0.0041], ["O", 0.7129, 0.2984, 0.7422], ["O", 0.2501, 0.5467, 0.7876], ["O", 0.905, 0.619, 0.5783], ["O", 0.9102, 0.9442, 0.4662], ["Ga", 0.6557, 0.8711, 0.6406], ["Ga", 0.1114, 0.6004, 0.7608], ["Hf", 0.4736, 0.6188, 0.8994], ["O", 0.4482, 0.2559, 0.7462], ["Ga", 0.636, 0.5864, 0.8088], ["O", 0.3898, 0.5614, 0.5108], ["O", 0.0032, 0.4699, 0.64], ["Hf", 0.9448, 0.4909, 0.8349], ["O", 0.8028, 0.0286, 0.9503], ["O", 0.8751, 0.3619, 0.9833], ["O", 0.7719, 0.061, 0.7274], ["Ga", 0.996, 0.5086, 0.5445], ["O", 0.6571, 0.8367, 0.6986], ["O", 0.6532, 0.63, 0.7503], ["Ga", 0.6488, 0.1055, 0.9345], ["O", 0.0848, 0.1413, 0.4703], ["O", 0.1354, 0.736, 0.8962], ["O", 0.3281, 0.404, 0.4649], ["Hf", 0.2902, 0.3909, 0.75], ["Ga", 0.5762, 0.3581, 0.7587], ["O", 0.1348, 0.7478, 0.7365], ["Ga", 0.1635, 0.4487, 0.6657], ["O", 0.3369, 0.8221, 0.6763], ["Ga", 0.7008, 0.3314, 0.6229], ["O", 0.8578, 0.7836, 0.7638], ["O", 0.9632, 0.3917, 0.7844], ["Ga", 0.5032, 0.4156, 0.5564], ["O", 0.5609, 0.0175, 0.7722], ["O", 0.6673, 0.1733, 0.8222], ["O", 0.1659, 0.9922, 0.9495], ["O", 0.0147, 0.1987, 0.9495], ["Hf", 0.9004, 0.0451, 0.6802], ["O", 0.6456, 0.0704, 0.5642], ["O", 0.8374, 0.2396, 0.6212], ["O", 0.9906, 0.3496, 0.5603], ["O", 0.7741, 0.6349, 0.8317], ["Hf", 0.4413, 0.2517, 0.6784], ["O", 0.9212, 0.1173, 0.5378], ["Ga", 0.7652, 0.7237, 0.7218], ["O", 0.3173, 0.3751, 0.6853], ["Ga", 0.4102, 0.0868, 0.7518], ["O", 0.3163, 0.9674, 0.5904], ["O", 0.7079, 0.1936, 0.4779], ["O", 0.8679, 0.3665, 0.4611], ["O", 0.5916, 0.6018, 0.4749], ["O", 0.7309, 0.542, 0.9599], ["O", 0.5091, 0.817, 0.5355], ["O", 0.1471, 0.486, 0.7222], ["Ga", 0.6228, 0.5988, 0.6237], ["O", 0.5082, 0.0596, 0.6927], ["O", 0.7563, 0.9963, 0.6421], ["Ga", 0.3887, 0.2282, 0.9268], ["O", 0.3429, 0.3399, 0.9671], ["O", 0.4003, 0.7041, 0.7525], ["O", 0.2534, 0.7866, 0.8144], ["Ga", 0.0069, 0.8451, 0.7502], ["O", 0.1279, 0.2902, 0.6476], ["O", 0.3946, 0.0464, 0.9381], ["O", 0.9127, 0.1514, 0.7921], ["O", 0.5151, 0.9223, 0.6207], ["O", 0.1503, 0.6684, 0.9787], ["O", 0.4214, 0.146, 0.5423], ["Ga", 0.9888, 0.3161, 0.6172], ["Ga", 0.9276, 0.0197, 0.8273], ["O", 0.9404, 0.7913, 0.9605], ["O", 0.3372, 0.1089, 0.8042], ["Ga", 0.3619, 0.665, 0.8111], ["O", 0.337, 0.5689, 0.8613], ["O", 0.466, 0.4725, 0.7429], ["O", 0.3348, 0.5757, 0.9422], ["O", 0.5477, 0.7011, 0.9493], ["Ga", 0.2635, 0.4501, 0.5217], ["Ga", 0.9764, 0.7254, 0.9109], ["O", 0.3033, 0.3505, 0.8138], ["O", 0.5418, 0.2352, 0.95], ["O", 0.9713, 0.0431, 0.6201], ["Ga", 0.6138, 0.011, 0.8311], ["O", 0.0025, 0.5479, 0.49], ["Hf", 0.4782, 0.9707, 0.5598], ["Ga", 0.8355, 0.7823, 0.8221], ["Ga", 0.8841, 0.5771, 0.6365], ["Hf", 0.1299, 0.9663, 0.595], ["O", 0.6997, 0.7389, 0.6087], ["O", 0.3132, 0.1259, 0.7025], ["O", 0.0158, 0.6327, 0.8043], ["O", 0.5438, 0.5624, 0.5758], ["O", 0.8042, 0.4049, 0.865], ["O", 0.6093, 0.4231, 0.8107], ["Ga", 0.8904, 0.1434, 0.9196], ["O", 0.4625, 0.9396, 0.8415], ["O", 0.3511, 0.8365, 0.979], ["O", 0.1661, 0.3213, 0.5032], ["Ga", 0.3098, 0.2116, 0.5765], ["Ga", 0.9495, 0.9537, 0.5197], ["O", 0.9937, 0.1757, 0.7073], ["O", 0.1559, 0.5476, 0.5538], ["O", 0.6215, 0.3106, 0.5724], ["Ga", 0.7589, 0.1726, 0.7717], ["Hf", 0.588, 0.1927, 0.5208], ["O", 0.6035, 0.4946, 0.8909], ["O", 0.9495, 0.8172, 0.8621], ["O", 0.7458, 0.2096, 0.9043], ["Ga", 0.1164, 0.8247, 0.846], ["O", 0.5864, 0.3242, 0.661], ["O", 0.3849, 0.1713, 0.6266], ["Ga", 0.1832, 0.6637, 0.5925], ["O", 0.6397, 0.0997, 0.9959], ["Ga", 0.8029, 0.7423, 0.5604], ["O", 0.3459, 0.7022, 0.5889], ["Ga", 0.0587, 0.2097, 0.5275], ["Hf", 0.6469, 0.318, 0.8623], ["Ga", 0.5092, 0.6168, 0.724], ["O", 0.5333, 0.37, 0.5016], ["O", 0.9867, 0.0798, 0.8782], ["O", 0.1694, 0.2571, 0.7459], ["O", 0.777, 0.7246, 0.5056], ["O", 0.8548, 0.6657, 0.6812], ["Ga", 0.3612, 0.686, 0.6458], ["O", 0.6021, 0.9971, 0.8958], ["Hf", 0.36, 0.999, 0.6534], ["Ga", 0.314, 0.9469, 0.816], ["O", 0.8445, 0.9002, 0.5614], ["Ga", 0.2524, 0.7279, 0.9369], ["O", 0.5089, 0.6316, 0.6651], ["O", 0.346, 0.3737, 0.5666], ["O", 0.7412, 0.4913, 0.6293], ["Ga", 0.6295, 0.9875, 0.7217], ["O", 0.5333, 0.0276, 0.4943], ["O", 0.1599, 0.1559, 0.57], ["O", 0.3797, 0.7833, 0.9005], ["Ga", 0.0114, 0.2564, 0.7606], ["O", 0.5168, 0.6697, 0.834], ["O", 0.9125, 0.5856, 0.8958], ["O", 0.2532, 0.1986, 0.8917], ["O", 0.3645, 0.8767, 0.4593], ["Ga", 0.148, 0.0715, 0.8996], ["O", 0.9755, 0.9118, 0.7014], ["O", 0.2304, 0.5855, 0.6437], ["O", 0.0374, 0.9223, 0.7995], ["Ga", 0.1572, 0.1704, 0.689], ["Ga", 0.3416, 0.2203, 0.8427], ["O", 0.0961, 0.9315, 0.5358], ["O", 0.1128, 0.7959, 0.6078], ["Ga", 0.227, 0.4698, 0.8422], ["O", 0.7735, 0.9427, 0.8259], ["O", 0.0877, 0.4356, 0.862], ["Ga", 0.4523, 0.6752, 0.5455], ["Hf", 0.8171, 0.0686, 0.5862], ["O", 0.1817, 0.0314, 0.6545], ["O", 0.3194, 0.9441, 0.7564], ["Ga", 0.4497, 0.9306, 0.8991], ["Ga", 0.2875, 0.8062, 0.7318], ["O", 0.4735, 0.2582, 0.8747], ["Ga", 0.7658, 0.5238, 0.9057], ["O", 0.2013, 0.965, 0.8599]]}, "structure_after_r2scan": {"lattice_angstrom": [[11.361, 0.0, 0.0], [0.0, 11.361, 0.0], [0.0, 0.0, 32.095]], "sites_fractional": [["Ge", 0.0021, 0.0416, 0.4368], ["Ge", 0.2277, 0.2836, 0.4487], ["Ge", 0.96, 0.4836, 0.4407], ["Ge", 0.2722, 0.7875, 0.4281], ["Ge", 0.476, 0.9865, 0.4439], ["Ge", 0.7623, 0.2756, 0.4352], ["Ge", 0.4812, 0.4891, 0.4583], ["Ge", 0.7036, 0.7057, 0.4551], ["Ge", 0.111, 0.3859, 0.3972], ["Ge", 0.3639, 0.1384, 0.4054], ["Ge", 0.1117, 0.8919, 0.3971], ["Ge", 0.3796, 0.618, 0.4016], ["Ge", 0.6062, 0.3868, 0.4014], ["Ge", 0.8675, 0.1382, 0.3913], ["Ge", 0.6223, 0.8686, 0.4059], ["Ge", 0.8504, 0.6278, 0.4018], ["Ge", 0.0021, 0.2542, 0.3512], ["Ge", 0.2538, 0.0071, 0.355], ["Ge", 0.9915, 0.748, 0.3565], ["Ge", 0.2493, 0.5029, 0.3547], ["Ge", 0.4965, 0.2505, 0.3562], ["Ge", 0.7449, 0.9937, 0.3555], ["Ge", 0.5012, 0.7507, 0.3559], ["Ge", 0.7411, 0.4983, 0.3545], ["Ge", 0.125, 0.125, 0.3097], ["Ge", 0.375, 0.375, 0.3097], ["Ge", 0.125, 0.625, 0.3097], ["Ge", 0.375, 0.875, 0.3097], ["Ge", 0.625, 0.125, 0.3097], ["Ge", 0.875, 0.375, 0.3097], ["Ge", 0.625, 0.625, 0.3097], ["Ge", 0.875, 0.875, 0.3097], ["Ge", 0.0, 0.0, 0.2655], ["Ge", 0.25, 0.25, 0.2655], ["Ge", 0.0, 0.5, 0.2655], ["Ge", 0.25, 0.75, 0.2655], ["Ge", 0.5, 0.0, 0.2655], ["Ge", 0.75, 0.25, 0.2655], ["Ge", 0.5, 0.5, 0.2655], ["Ge", 0.75, 0.75, 0.2655], ["Ge", 0.125, 0.375, 0.2212], ["Ge", 0.375, 0.125, 0.2212], ["Ge", 0.125, 0.875, 0.2212], ["Ge", 0.375, 0.625, 0.2212], ["Ge", 0.625, 0.375, 0.2212], ["Ge", 0.875, 0.125, 0.2212], ["Ge", 0.625, 0.875, 0.2212], ["Ge", 0.875, 0.625, 0.2212], ["Ge", 0.0, 0.25, 0.177], ["Ge", 0.25, 0.0, 0.177], ["Ge", 0.0, 0.75, 0.177], ["Ge", 0.25, 0.5, 0.177], ["Ge", 0.5, 0.25, 0.177], ["Ge", 0.75, 0.0, 0.177], ["Ge", 0.5, 0.75, 0.177], ["Ge", 0.75, 0.5, 0.177], ["Ge", 0.125, 0.125, 0.1327], ["Ge", 0.375, 0.375, 0.1327], ["Ge", 0.125, 0.625, 0.1327], ["Ge", 0.375, 0.875, 0.1327], ["Ge", 0.625, 0.125, 0.1327], ["Ge", 0.875, 0.375, 0.1327], ["Ge", 0.625, 0.625, 0.1327], ["Ge", 0.875, 0.875, 0.1327], ["Ge", 0.0106, 0.9929, 0.0891], ["Ge", 0.2505, 0.2484, 0.0844], ["Ge", 0.0107, 0.4932, 0.0881], ["Ge", 0.2518, 0.7468, 0.086], ["Ge", 0.5042, 0.994, 0.086], ["Ge", 0.755, 0.2455, 0.09], ["Ge", 0.5043, 0.4969, 0.0883], ["Ge", 0.7555, 0.7426, 0.0869], ["Ge", 0.137, 0.3819, 0.0362], ["Ge", 0.3747, 0.1167, 0.0399], ["Ge", 0.1448, 0.8901, 0.0411], ["Ge", 0.3808, 0.6142, 0.0415], ["Ge", 0.6387, 0.3773, 0.0461], ["Ge", 0.8939, 0.1287, 0.0481], ["Ge", 0.6319, 0.8648, 0.0399], ["Ge", 0.8961, 0.6248, 0.0451], ["Ge", 0.9872, 0.2662, 0.9985], ["Ge", 0.2849, 0.9879, 0.9821], ["Ge", 0.0311, 0.7464, 0.0018], ["Ge", 0.2884, 0.483, 0.9857], ["Ge", 0.534, 0.2269, 0.0069], ["Ge", 0.7655, 0.0103, 0.0051], ["Ge", 0.4856, 0.7544, 0.9958], ["Ge", 0.7877, 0.4798, 0.0051], ["O", 0.7082, 0.302, 0.7417], ["O", 0.2444, 0.5525, 0.7866], ["O", 0.9009, 0.6228, 0.5756], ["O", 0.9071, 0.946, 0.4648], ["Ga", 0.6523, 0.8772, 0.6384], ["Ga", 0.1078, 0.6081, 0.7592], ["Hf", 0.4699, 0.622, 0.8988], ["O", 0.4424, 0.261, 0.7455], ["Ga", 0.633, 0.5899, 0.8064], ["O", 0.3892, 0.565, 0.5099], ["O", 0.9995, 0.4753, 0.6381], ["Hf", 0.9351, 0.4995, 0.8327], ["O", 0.7966, 0.031, 0.95], ["O", 0.8719, 0.3628, 0.9828], ["O", 0.7663, 0.0662, 0.7255], ["Ga", 0.9941, 0.5133, 0.5419], ["O", 0.6527, 0.8431, 0.6964], ["O", 0.6484, 0.6355, 0.7479], ["Ga", 0.6432, 0.1103, 0.9344], ["O", 0.0835, 0.143, 0.4689], ["O", 0.1314, 0.7394, 0.8956], ["O", 0.3266, 0.4112, 0.4617], ["Hf", 0.2838, 0.3967, 0.7493], ["Ga", 0.5711, 0.362, 0.7576], ["O", 0.1309, 0.7552, 0.7348], ["Ga", 0.1597, 0.4542, 0.6644], ["O", 0.3338, 0.8281, 0.6748], ["Ga", 0.6952, 0.3369, 0.6205], ["O", 0.8537, 0.7905, 0.7609], ["O", 0.9545, 0.3966, 0.7832], ["Ga", 0.4991, 0.4243, 0.5528], ["O", 0.5567, 0.0226, 0.7709], ["O", 0.6624, 0.1769, 0.8215], ["O", 0.1604, 0.9929, 0.9488], ["O", 0.0099, 0.2, 0.9488], ["Hf", 0.8955, 0.0514, 0.678], ["O", 0.6415, 0.0776, 0.5626], ["O", 0.8331, 0.2459, 0.6185], ["O", 0.9893, 0.3547, 0.5581], ["O", 0.7747, 0.637, 0.8262], ["Hf", 0.437, 0.2579, 0.6774], ["O", 0.9188, 0.1222, 0.536], ["Ga", 0.7604, 0.7294, 0.7194], ["O", 0.312, 0.3807, 0.6845], ["Ga", 0.4046, 0.0923, 0.7509], ["O", 0.3118, 0.9734, 0.5893], ["O", 0.7079, 0.1962, 0.4778], ["O", 0.871, 0.3658, 0.4598], ["O", 0.5908, 0.6057, 0.4715], ["O", 0.7265, 0.5412, 0.9609], ["O", 0.5051, 0.8232, 0.5343], ["O", 0.1427, 0.493, 0.7208], ["Ga", 0.6193, 0.605, 0.6218], ["O", 0.5026, 0.0662, 0.6914], ["O", 0.752, 0.003, 0.6399], ["Ga", 0.382, 0.2296, 0.9272], ["O", 0.3298, 0.3422, 0.9658], ["O", 0.3943, 0.7071, 0.7508], ["O", 0.2501, 0.7914, 0.8138], ["Ga", 0.003, 0.8525, 0.7481], ["O", 0.1223, 0.2956, 0.6468], ["O", 0.3873, 0.0475, 0.9383], ["O", 0.9073, 0.1548, 0.7909], ["O", 0.5113, 0.9299, 0.6193], ["O", 0.1485, 0.6654, 0.9775], ["O", 0.4164, 0.1506, 0.5411], ["Ga", 0.9858, 0.3215, 0.6148], ["Ga", 0.9229, 0.0238, 0.8264], ["O", 0.9388, 0.7919, 0.9602], ["O", 0.3328, 0.1144, 0.8036], ["Ga", 0.3587, 0.6698, 0.8102], ["O", 0.3335, 0.5735, 0.8598], ["O", 0.4614, 0.4769, 0.7417], ["O", 0.3327, 0.5761, 0.9409], ["O", 0.5439, 0.7042, 0.9484], ["Ga", 0.2617, 0.4558, 0.519], ["Ga", 0.9714, 0.7293, 0.91], ["O", 0.2937, 0.3546, 0.8132], ["O", 0.5347, 0.2384, 0.9504], ["O", 0.9669, 0.0488, 0.6184], ["Ga", 0.6087, 0.0148, 0.8303], ["O", 0.006, 0.5488, 0.4875], ["Hf", 0.4745, 0.9778, 0.5581], ["Ga", 0.8352, 0.786, 0.8194], ["Ga", 0.8801, 0.5818, 0.6338], ["Hf", 0.1259, 0.9718, 0.5936], ["O", 0.6941, 0.7453, 0.606], ["O", 0.3077, 0.1312, 0.7017], ["O", 0.0107, 0.6403, 0.8022], ["O", 0.5402, 0.569, 0.5741], ["O", 0.7993, 0.4084, 0.8643], ["O", 0.6055, 0.4269, 0.8096], ["Ga", 0.8846, 0.1451, 0.9194], ["O", 0.4576, 0.9434, 0.8408], ["O", 0.3472, 0.8355, 0.9781], ["O", 0.1679, 0.3236, 0.501], ["Ga", 0.306, 0.2185, 0.575], ["Ga", 0.9448, 0.9583, 0.5182], ["O", 0.9877, 0.181, 0.7061], ["O", 0.1537, 0.5519, 0.5521], ["O", 0.6154, 0.3177, 0.5704], ["Ga", 0.753, 0.175, 0.7707], ["Hf", 0.5828, 0.199, 0.5186], ["O", 0.5994, 0.4962, 0.8911], ["O", 0.9458, 0.8201, 0.8607], ["O", 0.7402, 0.2144, 0.9042], ["Ga", 0.1129, 0.8283, 0.8455], ["O", 0.5827, 0.3283, 0.6596], ["O", 0.3793, 0.1785, 0.6257], ["Ga", 0.1795, 0.6681, 0.5908], ["O", 0.6341, 0.1017, 0.9953], ["Ga", 0.7982, 0.747, 0.5576], ["O", 0.3418, 0.7086, 0.5872], ["Ga", 0.0574, 0.2131, 0.5247], ["Hf", 0.6414, 0.3219, 0.8619], ["Ga", 0.504, 0.6212, 0.7221], ["O", 0.5308, 0.3741, 0.4986], ["O", 0.9803, 0.0826, 0.8774], ["O", 0.1628, 0.2634, 0.7448], ["O", 0.776, 0.7272, 0.5029], ["O", 0.8455, 0.6723, 0.6775], ["Ga", 0.3568, 0.6921, 0.644], ["O", 0.5955, 0.0043, 0.8949], ["Hf", 0.3557, 0.0057, 0.6519], ["Ga", 0.3093, 0.9522, 0.8153], ["O", 0.8391, 0.9051, 0.5598], ["Ga", 0.25, 0.7285, 0.9362], ["O", 0.5044, 0.6359, 0.6633], ["O", 0.3431, 0.3789, 0.5641], ["O", 0.7369, 0.4964, 0.6271], ["Ga", 0.6238, 0.9929, 0.7199], ["O", 0.5289, 0.0333, 0.4929], ["O", 0.1561, 0.1623, 0.5685], ["O", 0.3769, 0.7866, 0.8993], ["Ga", 0.0042, 0.2618, 0.7592], ["O", 0.5146, 0.672, 0.8323], ["O", 0.9011, 0.5932, 0.8942], ["O", 0.2481, 0.2003, 0.8911], ["O", 0.3608, 0.8817, 0.4577], ["Ga", 0.1421, 0.0744, 0.8997], ["O", 0.9716, 0.9191, 0.6993], ["O", 0.2266, 0.5907, 0.6421], ["O", 0.0313, 0.9268, 0.7981], ["Ga", 0.1519, 0.1759, 0.688], ["Ga", 0.3362, 0.2258, 0.8424], ["O", 0.0915, 0.9375, 0.5347], ["O", 0.1099, 0.8009, 0.6063], ["Ga", 0.2202, 0.4768, 0.8414], ["O", 0.7691, 0.9455, 0.8246], ["O", 0.0788, 0.4488, 0.8604], ["Ga", 0.4484, 0.6811, 0.5437], ["Hf", 0.8127, 0.0748, 0.5837], ["O", 0.1772, 0.0368, 0.6534], ["O", 0.3161, 0.9486, 0.7557], ["Ga", 0.4441, 0.9353, 0.8988], ["Ga", 0.284, 0.8121, 0.7302], ["O", 0.4678, 0.2638, 0.8746], ["Ga", 0.7627, 0.5196, 0.9074], ["O", 0.1945, 0.9701, 0.8586]]}, "definitions": "The barrier for holes is the channel's valence edge less the insulator's, and that for electrons is the insulator's conduction edge less the channel's. By our own rule, the glass's valence edge passes over one filled level for every 20 anions, which in oxides usually puts it 0.2 to 0.7 eV under the highest, and with nitrogen can put it further. Its conduction edge passes over up to as many empty levels that are spread over fewer than ten atoms.", "run_times": ["r²SCAN and HSE06 on the channel's crystal in our DFT code (8 atoms): 44 s on 16 vCPUs (Intel Xeon).", "melt, quench and vibrations of the glass with PET-MAD, 6 runs (117 atoms): 2,492 to 3,789 s each on 4 vCPUs (AMD EPYC).", "r²SCAN relaxation of the glass in our DFT code, 6 runs (117 atoms): 137 to 521 s each on 16 vCPUs (AMD EPYC, Intel Xeon).", "levels of the glass in our DFT code, once with HSE06 and twice with dielectric-dependent PBE0, 6 runs (117 atoms): 489 to 868 s each on 16 vCPUs (AMD EPYC).", "melt and quench of the insulator on the channel with PET-MAD, 10 runs (247 atoms): 598 to 1,613 s each on 16 vCPUs (AMD EPYC, Intel Xeon).", "r²SCAN relaxation of the stack in our DFT code, 10 runs (247 atoms): 286 to 769 s each on 16 vCPUs (Intel Xeon)."]}